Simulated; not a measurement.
{"formula": "Cr3Ir", "space_group": "Pm-3n", "property": "relaxed structure and ground state", "method": {"name": "OFR2", "program": "VASP 6.6.1", "in_general": "The crystal is relaxed with density functional theory in VASP, a plane-wave PAW code, using OFR2, a meta-GGA functional that takes the density's Laplacian in place of the orbitals' kinetic energy, with spin. DFT starts from a learned potential's guess (PET-MAD or PET-OMat) where that lies near the starting structure, and from the starting structure too where the guess goes far. A few collinear magnetic orders are tried wherever a moment survives, and the relaxation keeps the starting symmetry unless such an order lowers it. All this is at 0 K, for perfectly ordered crystals, without zero-point energy, spin–orbit coupling, a Hubbard U or long-range dispersion forces. VASP gives the energies, forces and stresses, and our own optimiser moves the atoms and the cell, with the stress corrected for the finite cutoff. In our tests 14 of 17 magnets with up to four atoms gave a result, for 4 to 38 core-hours each, and most larger ones hadn't after three hours on 16 CPUs. Its stress missed its energy's slope by enough to move the volumes of elemental H, Mn and Fe by 4 to 5%, and its forces on Zr were noisy by up to 0.08 eV/Å. Two elements that it doesn't take here converged in it to energies that seem too low by over 0.1 eV per atom, and a compound could do the same.", "caveats": ["In our tests this functional took one or more elements, which it isn't run on, to energies that seem too low by over 0.1 eV per atom. A compound could do the same."]}, "structure": {"cell": {"a": 4.646}, "sites": [["Cr", "6c", 0.25, 0, 0.5], ["Ir", "2a", 0, 0, 0]], "relaxed_in": "OFR2", "starting_structure": "a measured one from the Crystallography Open Database", "before_relaxation": {"space_group": "Pm-3n", "cell": {"a": 4.685}, "sites": [["Cr", "6c", 0.25, 0, 0.5], ["Ir", "2a", 0, 0, 0]]}}, "values": {"volume_Å3_per_atom": 12.53, "density_g_per_cm3": 11.53, "formation_energy_eV_per_atom": -0.07, "band_gap_eV": 0.0, "magnetic_order": "antiferromagnetic", "net_spin_moment_μB_per_formula_unit": 0.0, "largest_atomic_spin_moment_μB": 1.32}, "measured": ["Measured at an unlisted temperature: a = 4.685 Å (Flükiger et al., Journal of Physics and Chemistry of Solids 32, 459, 1971; COD 1524369). The relaxed volume is 2.5% smaller."], "notes_on_the_results": {"notes": ["Relaxed Cr₃Ir: space group Pm-3n, 8 atoms in the primitive cell, 12.53 Å³ per atom, 11.53 g/cm³", "Neighbours: Cr has 10 Cr (2 at 2.32 and 8 at 2.84 Å) and 4 Ir at 2.60 Å. Ir has 12 Cr at 2.60 Å [icosahedron].", "Formation energy: −0.070 eV per atom, from antiferromagnetic bcc Cr (space group Im-3m) and fcc Ir (space group Fm-3m).", "Magnetism: antiferromagnetic, with no net moment. Spins are opposed in all of the Cr–Cr pairs at 2.32 Å and in half at 2.84 Å. The spins form alternating (111) layers, 1.3 Å apart. The moments within atomic spheres, whose radii are about 0.4 of each atom's shortest bond and so grow with it, are Cr ±1.32 μB.", "This is the lowest state found from 19 collinear starts. On the structure relaxed from parallel spins, rougher runs with fewer k-points give the states these energies in meV per Cr, by the share of Cr–Cr pairs that are opposed: this order (all at 2.30 Å and half at 2.82 Å), −53; 2/3 at 2.30 Å and 1/3 at 2.82 Å (0.6 to 1.4 μB on Cr), −21; 2/3 at 2.30 Å and 2/3 at 2.82 Å (0.3 to 1.4 μB on Cr), −17.3; all at 2.30 Å (1.0 μB on only 1/3 of the Cr), −8.8; no moments, 0. With each relaxed and with the full k-points, this state lies 70 meV per Cr below the state without moments. The list leaves out further states, from −3.9 up.", "This order strains the crystal by up to 0.7%, which is averaged out in the structure above.", "Band gap (OFR2): none, so it is a metal. The density of states at the Fermi level, averaged over about 0.1 eV, is 0.96 per eV per atom."]}, "run_times": {"this_calculation": ["VASP, OFR2 single point, 15 runs (8 atoms): from 68 s (256 k-points, light settings) to 14 min (256 k-points, spin-polarised, light settings) on 4 vCPUs, summing to 95 min.", "VASP, OFR2 single point, 9 runs (spin-polarised): from 4.9 min to 36 min (both of those: 8 atoms, 500 k-points) on 16 vCPUs, summing to 2.3 h.", "The learned potential PET-OMat, finite-difference Hessian to precondition DFT's relaxation, 5 runs (8 atoms): 6 to 10 s each on 4 vCPUs (AMD EPYC), summing to 45 s.", "VASP, OFR2 relaxation, 4 runs (8 atoms, 256 k-points, spin-polarised): from 3.4 min (3 steps) to 36 min (5 steps) on 16 vCPUs, summing to 68 min.", "VASP, OFR2 relaxation (8 atoms, 256 k-points, 4 steps): 5.5 min on 4 vCPUs (AMD EPYC).", "VASP, OFR2 single point with band energies (8 atoms, 500 k-points, bands at 125 k-points, spin-polarised): 14 min on 16 vCPUs (AMD EPYC).", "Together these used 66 vCPU-hours."]}}